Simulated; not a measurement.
{"formula": "Rb2SrOs2O7", "space_group": "I4/mmm", "property": "altermagnetism and spin splitting", "method": {"name": "r²SCAN", "program": "dft", "known_error": "Its classing of a given order agreed with a second analysis for all 137 antiferromagnets in our tests, so it is as sure as the calculated order and structure."}, "notes": ["The values leave out spin–orbit coupling.", "The remaining notes are on the crystal's structure and ground state.", "With spin–orbit coupling a gap in r²SCAN is usually too narrow, so it needn't be nearer the real one than the gap without.", "The magnetic orders were compared without spin–orbit coupling, which is strong on Os, and can change which is lowest.", "r²SCAN can choose the wrong magnetic order, or give one to a crystal that really has none."], "caution": "The crystal's structure or ground state is in some doubt; see the notes after the results.", "values": {"is_altermagnet": false, "largest_spin_moment_within_a_sphere_μB": 1.03}, "structure": {"cell": {"a": 3.92, "c": 22.241}, "sites": [["Rb", "4e", 0, 0, 0.1914], ["Sr", "2a", 0, 0, 0], ["Os", "4e", 0, 0, 0.4083], ["O", "2b", 0, 0, 0.5], ["O", "4e", 0, 0, 0.3246], ["O", "8g", 0, 0.5, 0.0854]], "relaxed_in": "r²SCAN", "starting_structure": "a calculated one from the Open Quantum Materials Database"}, "ground_state": {"method": "r²SCAN", "program": "dft", "energy_above_hull_meV_per_atom": 12, "magnetic_order": "antiferromagnetic"}, "notes_on_the_results": {"notes": ["In the calculated order, spins are opposed in all of the Os–Os pairs at 3.92 Å and in all at 4.08 Å. The real crystal's pattern can be another.", "It isn't an altermagnet, since a translation takes one spin's atoms to the other's, which makes the two spins' bands the same at every k-point. None of the orders that were searched is one.", "The remaining notes are on the crystal's structure and ground state.", "Without a U, the gap in r²SCAN of a compound with moments on an open d shell can be several times too narrow."]}}